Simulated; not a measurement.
{"formula": "Dy2O3", "space_group": "Ia-3", "property": "point defect", "of": {"defect": "interstitial Mo"}, "method": {"name": "DD-RSH-CAM supercell at one k-point, with the atoms relaxed from where r²SCAN left them after a search in PBEsol, and corrected for its size, with r²SCAN's changes of energy in a larger supercell of 160 atoms", "program": "VASP 6.6.1, with our DFT code for the band gap and the permittivities, and pydefect 0.10.1 for the correction", "known_error": "Only four levels of V to Ni in semiconductors were checked, which were 0.5 eV from measured ones on average and up to 1.2; those tests had no larger supercell, no relaxation in the hybrid and no 4d or 5d guest. This method failed a later check on impurities of many sorts, though it would have passed without the cases in Ge. It missed 6 of 24 measured levels, and we allowed at most a fifth. With each missed one put at a band edge, it was off by 19% of the gap on average, and a guess of mid-gap by 28%. That leaves out 82 more, which it hadn't settled or hadn't been run for. Of the 17 in hosts other than Ge it missed 3, and was off by 14%, against that guess's 25%."}, "notes": ["Each charge's spin was chosen at a k-point that splits degenerate levels, and in PBEsol unless another came close there, so a higher one may be the true one. Only its likeliest places were calculated, so a lower one may have been missed. Only the nearest neighbours are listed, so longer bonds may be left out.", "The remaining notes are on the crystal's structure and ground state.", "Dy is calculated as trivalent, with its 4f electrons held in the core, so their moment and levels are left out. Its PAW file is pslibrary's, regenerated with an added f projector that was set by agreement with VASP.", "The gap in r²SCAN is usually too narrow, but the 4f levels that are left out, above all Pr's and Tb's, can really lie inside a wide gap, and make the real one narrower still."], "caution": "Some of these results are doubtful; see the notes after them.", "structure": {"cell": {"a": 10.598}, "sites": [["Dy", "8a", 0, 0, 0], ["Dy", "24d", 0.2825, 0, 0.25], ["O", "48e", 0.0986, 0.141, 0.6295]], "relaxed_in": "r²SCAN", "starting_structure": "a calculated one from the Materials Project"}, "values": {"host_band_gap_eV": 6.91, "stable_charges": [6, 5, 4, 3, 2, 1, 0], "further_charges_may_be_stable": true, "transition_levels": [{"charges": "+6/+5", "above_valence_band_eV": 1.31, "below_conduction_band_eV": 5.6}, {"charges": "+5/+4", "above_valence_band_eV": 2.11, "below_conduction_band_eV": 4.8}, {"charges": "+4/+3", "above_valence_band_eV": 2.22, "below_conduction_band_eV": 4.69}, {"charges": "+3/+2", "above_valence_band_eV": 4.08, "below_conduction_band_eV": 2.83}, {"charges": "+2/+1", "above_valence_band_eV": 4.33, "below_conduction_band_eV": 2.58}, {"charges": "+1/0", "above_valence_band_eV": 5.4, "below_conduction_band_eV": 1.51}], "capture_of_a_carrier": {"charge_before": 2, "captures": "hole", "zero_phonon_line_eV": 4.08, "relaxation_energy_eV": 1.07, "mean_phonon_energy_meV": 56, "huang_rhys_factor": 19.1, "classical_barrier_to_nonradiative_capture_eV": 2.12, "emission_peak_if_radiative_eV": 3.01, "emission_width_at_300_K_eV": 0.65}}, "ground_state": {"method": "r²SCAN", "program": "our DFT code", "energy_above_hull_meV_per_atom": 0, "magnetic_order_without_4f_moments": "none"}, "notes_on_the_results": {"notes": ["Charges from +6 to 0 were calculated, in a supercell of 80 atoms whose images lie 10.6 Å apart. There, at one mean-value k-point, away from Γ, VASP relaxed 27 defect structures with PBEsol, and then, with r²SCAN, the best at each charge that the defect held. A relaxation stops, often at its first step in the second functional, once it is predicted to gain under 4 meV more in the first or 8 meV in the second, and that gain is counted. One that runs out of steps may have up to 50 meV left. The size correction (after Kumagai and Oba) uses a static permittivity of 12.8.", "VASP then relaxed the perfect cell and seven of the defect's structures in DD-RSH-CAM, on the same lattice. The perfect cell's atoms moved by up to 0.02 Å, which gained 0.08 eV, and the defect's structures were given the same moves beforehand. The valence-band top is the perfect cell's highest level, moved by r²SCAN's step from its k-point to the true top. The gap of 6.91 eV is DD-RSH-CAM's by our DFT code on r²SCAN's structure, plus the 0.02 eV by which relaxing widened it at the cell's k-point. The 4f electrons of Dy are held in the core, so any band edge, level or trapping that they would bring is left out. DD-RSH-CAM's share of exact exchange falls from 100% at short range to 26% at long range, which is the inverse of the crystal's electronic permittivity, and is half way between at 0.4 Å.", "With r²SCAN, VASP also relaxed the states that are stable or nearly so in a larger supercell, of 160 atoms whose images lie 15.0 Å apart, and corrected them likewise. That changed their energies by +0.41 eV at +6, +0.29 eV at +5, +0.08 eV at +4, +0.07 eV at +3, +0.01 eV at +2, −0.02 eV at +1 and −0.03 eV at 0. DD-RSH-CAM wasn't run in that cell, and its energies at those charges are given the same changes. A still larger cell might move a level by up to as much again, either way.", "As the Fermi level rises through the gap, the defect's charge goes from +6 to +5, then +4, then +3, then +2, then +1, then 0. (+6/+5) lies 1.31 eV above the valence-band top and 5.60 eV below the conduction-band bottom. (+5/+4) lies 2.11 eV above the valence-band top and 4.80 eV below the conduction-band bottom. (+4/+3) lies 2.22 eV above the valence-band top and 4.69 eV below the conduction-band bottom. (+3/+2) lies 4.08 eV above the valence-band top and 2.83 eV below the conduction-band bottom. (+2/+1) lies 4.33 eV above the valence-band top and 2.58 eV below the conduction-band bottom. (+1/0) lies 5.40 eV above the valence-band top and 1.51 eV below the conduction-band bottom. No negative state was found to be stable in the gap.", "Counting from the valence-band top, the study from r²SCAN's energies, in HSE06's gap of 5.5 eV, has (+6/+5) at 0.53 eV; (+5/+4) at 1.09 eV; (+4/+3) at 1.34 eV; (+3/+2) at 2.88 eV; (+2/+1) at 3.11 eV; (+1/0) at 4.15 eV. That puts (+6/+5) 4.96 eV, (+5/+4) 4.39 eV, (+4/+3) 4.14 eV, (+3/+2) 2.60 eV, (+2/+1) 2.37 eV and (+1/0) 1.33 eV below HSE06's conduction-band bottom.", "At a charge of +4, with two unpaired electrons and 80% of the atoms' spin on one Mo, it has 6 O at 1.94 to 2.25 Å. At a charge of +3, with three unpaired electrons and 88% of the atoms' spin on one Mo, it has 6 O at 2.11 Å. At a charge of +5, with one unpaired electron and 78% of the atoms' spin on one Mo, it has 6 O at 1.87 to 2.00 Å. At a charge of +2, with two unpaired electrons and 90% of the atoms' spin on one Mo, it has 6 O at 2.19 Å. At a charge of +6, it has 6 O at 1.88 Å.", "The defect's own relaxation in DD-RSH-CAM gained 0.22 eV at +6, 0.17 eV at +5, 0.15 eV at +4, 0.06 eV at +3, 0.03 eV at +2, 0.02 eV at +1 and 0.02 eV at 0.", "At a charge of +2 the defect can capture a hole from the valence-band top, which frees 4.08 eV. The atoms then move, by 2.6 amu^½ Å in mass-weighted distance, and give 1.07 eV to phonons, so the emission peaks at 3.01 eV. Of that relaxation, 0.34 eV is the correction for the cell's size, mostly for the ions' polarisation beyond it. The motion and its forces are only those within the cell. By the forces that set off that motion, the phonons' mean energy is 56 meV, and so the Huang–Rhys factor is 19. That makes the band 0.58 eV wide at half its height in the cold, and 0.65 eV at 300 K. The two states' parabolas cross 2.1 eV up, which is the classical barrier to capture without light. Any error in DD-RSH-CAM's gap passes into these energies. Stiff modes rule the phonons' mean energy, so the Huang–Rhys factor is a lower bound. This isn't the light of a transition within Mo's own d or f shells, which wasn't calculated. This hybrid's light wasn't checked against measurement.", "Where Mo has a partly filled d or f shell, its levels are less sure, since its starting structures and spins come from semilocal functionals, and a hybrid too can misplace such a shell. No run was made at a negative charge, since the search stops where PBEsol shows no level of the defect's own for more electrons, so such a state isn't ruled out. At a charge of +6 the correction for the cell's size is 5.9 eV. It takes the charge as a point, and hasn't been tested here at so high a charge, so what rests on that state is less sure than usual.", "The charge +4 is stable by only 0.06 eV, which is within this method's error, so it may not be stable at all. In the study in r²SCAN, the last hole at a charge of +6 is bound hardly more deeply, if at all, than one that traps itself in the perfect crystal, which gains 0.48 eV with its self-interaction avoided. So it may belong or pass to the host, and that charge may not be stable. In our tests on nine oxides of Zn, Cd or main-group metals, DD-RSH-CAM's gap was always wider than the measured one, by 0.7 eV on average. So this gap may be too wide, and levels may lie nearer one edge or both than is given.", "The functionals r²SCAN, HSE06 and DD-RSH-CAM agree that this defect can turn positive (a donor level), and that it is stable at a charge of +6, +5, +4, +3, +2, +1 and 0. A level counts here however deep it is, and needn't dope the crystal. Further charges may be stable in each. Of the levels that can be compared, (+6/+5) differs most: r²SCAN, HSE06 and DD-RSH-CAM put it 10%, 7% and 19% of the way up their gaps, and differ by 12% of the gap. These results aren't independent: each hybrid starts from r²SCAN's structures and spins and tries no other charge, and r²SCAN takes HSE06's band edges.", "Across a series of dopants between the atoms in this crystal, r²SCAN, HSE06 and DD-RSH-CAM mostly agree on the trend of the levels that all three give as values. Among 8 dopants, 32 pairs of those levels have the same charges and lie at least 5% of the gap apart in some functional, and all three put 27 of these pairs in the same order. That leaves out any level that one of them doesn't settle, on which they may agree less. On whether a dopant can turn positive, negative, both or neither anywhere in the gap, they agree for 7 of the 7 whose stable charges all three give.", "The remaining notes are on the crystal's structure and ground state.", "Only estimates put some other structures of this formula higher, so one may still be lower. They rest partly on a stored DFT result in VASP's r²SCAN+rVV10, shifted by a fit to the scale of our DFT code's r²SCAN, and partly on a structure that a learned potential relaxed, and DFT didn't."]}, "run_times": {"this_property": ["Our DFT code, r²SCAN DFPT permittivity and Born charges with their ground state (40 atoms, 3×3×3 k-mesh): 87 s on 16 vCPUs (AMD EPYC).", "Our DFT code, RPA@r²SCAN dielectric matrix at one q-point with its ground state (40 atoms, 1 k-point, 2,483 empty bands, 100 eV screening cutoff): 50 s on 16 vCPUs (AMD EPYC).", "Our DFT code, DD-RSH-CAM single point (40 atoms, 2×2×2 k-mesh): 90 s on 16 vCPUs (AMD EPYC).", "Our DFT code, DD-RSH-CAM's screened stand-in single point with band energies (40 atoms, 2×2×2 k-mesh, bands at 2 k-points): 3.1 min on 16 vCPUs (AMD EPYC).", "Our DFT code, r²SCAN single point (40 atoms, 3×3×3 k-mesh): 10 s on 4 vCPUs (AMD EPYC).", "Our DFT code, HSE06 single point with band energies (40 atoms, 2×2×2 k-mesh, bands at 2 k-points): 2.6 min on 16 vCPUs (AMD EPYC).", "Our DFT code, r²SCAN single point with band energies (40 atoms, 32 k-points, bands at 4 k-points): 18 s on 4 vCPUs (AMD EPYC).", "Our DFT code, r²SCAN DFPT Γ-point phonons, permittivity and Born charges with their ground state (40 atoms, 3×3×3 k-mesh): 9.3 min on 16 vCPUs (AMD EPYC).", "pydefect, finite-size charge corrections, 44 runs: 2 to 3 s each on 4 vCPUs, summing to 1.7 min.", "Its runs, timed or not, include those on the perfect crystal, and the semilocal search for the defect's structures."]}}